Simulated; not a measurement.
{"series": "Permittivity and gap: rutile TiO₂, as a (110) film strained towards the lattice of RuO₂", "what_changes": "the share of the misfit", "about": "These values are gathered from the members' own records, and the series may have further members that aren't given here. A pair of members is compared in the methods that have both. The methods disagree on it if two put it in opposite orders, each by more than any stated margin, and it's otherwise too close to tell if one is within that margin. Signs are counted likewise. A percentage is null where the mean size is within the margin. Agreement between methods doesn't show that they're right.", "quantities": [{"quantity": "1000 over the static permittivity normal to the film", "methods_and_checks": ["DFT in VASP at 0 K, in small ordered cells, from structures that the learned potential PET-MAD proposed. Each functional has its own relaxations. A ferroelectric cell's permittivity is that of one frozen domain. So a dopant or strain that makes it more polar can lower it here, and yet raise it at room temperature, by bringing the Curie point nearer. No such permittivity has a check against measurements. Of the checks against measurements that bear on such cells, r²SCAN+rVV10 passed 1 and missed 3, as the members' records say. Undoped rutile TiO₂ is much too soft here. Its permittivity in r²SCAN+rVV10 is about 270 along a and 440 along c, against a measured 90 and 167 at room temperature, and 115 and 251 at 4 K (Samara and Peercy). So it probably turns polar too readily with strain or dopants. In PBEsol even the stress-free crystal distorts, by its vibration at (½, ½, ¼), which the real one doesn't."]}, {"quantity": "1000 over the mean static permittivity", "methods_and_checks": ["DFT in VASP at 0 K, in small ordered cells, from structures that the learned potential PET-MAD proposed. Each functional has its own relaxations. A ferroelectric cell's permittivity is that of one frozen domain. So a dopant or strain that makes it more polar can lower it here, and yet raise it at room temperature, by bringing the Curie point nearer. No such permittivity has a check against measurements. Of the checks against measurements that bear on such cells, r²SCAN+rVV10 passed 1 and missed 3, as the members' records say. Undoped rutile TiO₂ is much too soft here. Its permittivity in r²SCAN+rVV10 is about 270 along a and 440 along c, against a measured 90 and 167 at room temperature, and 115 and 251 at 4 K (Samara and Peercy). So it probably turns polar too readily with strain or dopants. In PBEsol even the stress-free crystal distorts, by its vibration at (½, ½, ¼), which the real one doesn't."]}, {"quantity": "the permittivity between fields of ±1 MV/cm normal to the film", "methods_and_checks": ["DFT in VASP at 0 K, in small ordered cells, from structures that the learned potential PET-MAD proposed. Each functional has its own relaxations. Of the checks against measurements that bear on such cells, r²SCAN+rVV10 passed none and missed 1, as the members' records say."], "agreement": {"margin": 7.3, "all methods": {"on_each_pair's_order": {"agree": 5, "disagree": 0, "too_close_to_tell": 1}}}}, {"quantity": "the gap, in eV", "methods_and_checks": ["DFT in VASP at 0 K, in small ordered cells, from structures that the learned potential PET-MAD proposed. Each functional has its own relaxations, but for the hybrids and any G₀W₀, which are on the r²SCAN+rVV10 structures. Of the checks against measurements that bear on such cells, HSE06 passed 1 and missed none, as the members' records say."], "agreement": {"margin": 0.02, "all methods": {"on_each_pair's_order": {"agree": 3, "disagree": 1, "too_close_to_tell": 2}}}}]}